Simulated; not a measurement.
{"formula": "LaCu3Zn", "space_group": "I4mm", "property": "orbital make-up of the electronic states", "method": {"name": "r²SCAN, with Löwdin's projections of the states", "program": "our DFT code", "known_error": "In our tests on 61 crystals, our DFT code and VASP agreed within 0.05 eV on a centre and 1 point on a share nine times in ten, but another choice of orbitals often changes a share by 10 to 60% of itself, and typically moves a centre by 0.1 eV, or by 0.3 for an early metal's d and 0.7 for a metal's p."}, "notes": ["Our DFT code projects the states on free atoms' orbitals, made orthogonal by Löwdin's method, and our own script averages over energy, so counts and shares are approximate.", "A shell's centre is the mean energy of the middle 80% of its filled states, over all its element's atoms, and its marks are the means around their 10% and 90% points. Its count includes its share of the bonds, so a formally empty shell has one too.", "In our tests against measurement (in arXiv:1505.05245 and arXiv:2007.11150), r²SCAN put the d states of Zn and Cd 1.6 to 3.2 eV too high.", "Energies are from the Fermi level, and states are counted down to −12 eV, or −17 for La 5d and Zn 3d. A shell may have gaps between its marks, so its centre is a mean and needn't be a level. Weight in a distant band can pull a mark far out, and the centre too.", "Densities of states are of both spins, and are converged to about 5%, except beside narrow peaks and in dips. Those at the Fermi level are averaged over about 0.1 eV, so beside a steep edge they take in its tail.", "The d shell of La is wide enough to take in part of the neighbours' states, so its weight in the filled states and at the Fermi level can be too high.", "The f shell of La is empty in the free atom, so its count is mixed in from other states, and its weight in the filled states and at the Fermi level depends much on the projection."], "caution": "Some of these results are doubtful; see the notes after them.", "structure": {"cell": {"a": 4.4, "c": 9.1}, "sites": [["La", "2a", 0, 0, 0], ["Cu", "2a", 0, 0, 0.3662], ["Cu", "4b", 0, 0.5, 0.2529], ["Zn", "2a", 0, 0, 0.6322]], "relaxed_in": "r²SCAN", "starting_structure": "a calculated one from the Alexandria database"}, "values": {"filled_shells": {"La 5d": {"electrons_per_atom": 2.5, "centre_eV": -2.46, "lower_mark_eV": -5.5, "upper_mark_eV": -0.3}, "La 4f": {"electrons_per_atom": 0.2, "centre_eV": -1.83, "lower_mark_eV": -4.2, "upper_mark_eV": -0.2}, "Cu 3d": {"electrons_per_atom": 9.8, "centre_eV": -3.08, "lower_mark_eV": -3.9, "upper_mark_eV": -2.2}, "Zn 3d": {"electrons_per_atom": 10.0, "centre_eV": -7.45, "lower_mark_eV": -7.5, "upper_mark_eV": -7.3}}, "states_at_the_fermi_level_per_eV_per_atom": 0.49, "mean_states_per_eV_per_atom_in_ranges_from_the_fermi_level": {"−1.5 to 0 eV": 0.43, "−0.3 to 0 eV": 0.48, "0 to 0.3 eV": 0.62, "0 to 1.5 eV": 0.59}, "shares_at_the_fermi_level_percent": {"La 5d": 44, "Cu 3d": 9, "La 4f": 4, "the rest": 43}, "states_at_the_fermi_level_per_eV_per_atom_of_its_element": {"La 5d": 1.08, "La 4f": 0.094, "Cu 3d": 0.075, "Zn 3d": 0.007}}, "ground_state": {"method": "r²SCAN", "program": "our DFT code", "energy_above_hull_meV_per_atom": 54, "magnetic_order": "none"}, "notes_on_the_results": {"notes": ["Within 1.5 eV of the Fermi level the density of states, per eV and atom and averaged over about 0.1 eV, is highest (0.70) at +0.50 eV. Within 1.5 eV of the Fermi level it is lowest (0.35) at −0.90 eV.", "The rest of the states lies in shells that aren't named, such as most elements' outer s, or in no orbital, as between the atoms. At the Fermi level it is so large that the named shells are a poor description. Most metals' empty p shells aren't projected on, so their neighbours' counts and shares take in part of that weight."]}, "run_times": {"this_property": ["Our DFT code, r²SCAN single point with density of states (5 atoms, 9×9×9 k-mesh, 17×17×17 k-mesh for the density of states): 55 s on 4 vCPUs (AMD EPYC)."]}}